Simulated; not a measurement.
{"formula": "SrCaSn", "space_group": "Pnma", "property": "band gap", "method": {"name": "HSE06, without phonons or spin–orbit coupling, but for the values that name the coupling", "program": "dft"}, "notes": ["The change that spin–orbit coupling makes to the gap is from HSE06 made self-consistent with it."], "values": {"band_gap_eV": 0.67, "gap_type": "direct", "valence_top_at": "Γ", "conduction_bottom_at": "Γ", "least_direct_gap_eV": 0.67, "band_gap_with_spin_orbit_eV": 0.63, "least_direct_gap_with_spin_orbit_eV": 0.63}, "structure": {"cell": {"a": 8.455, "b": 5.17, "c": 9.609}, "sites": [["Sr", "4c", 0.0211, 0.25, 0.1821], ["Ca", "4c", 0.1488, 0.25, 0.5714], ["Sn", "4c", 0.2652, 0.25, 0.8916]], "relaxed_in": "r²SCAN", "starting_structure": "a measured one from the Crystallography Open Database"}, "ground_state": {"method": "r²SCAN", "program": "dft", "energy_above_hull_meV_per_atom": 0, "band_gap_eV": 0.6, "band_gap_with_spin_orbit_eV": 0.56, "magnetic_order": "none"}, "notes_on_the_results": {"on_the_method": {"known_error": "In our tests on 27 semiconductors to which it gave under 1 eV, HSE06 missed the measured gap by 0.2 eV on average."}}, "run_times": {"this_property": ["HSE06 single point with band energies (12 atoms, 54 k-points, bands at 4 k-points): 27 s on 32 vCPUs (AMD EPYC).", "HSE06 single point with band energies (12 atoms, 8 k-points, bands at 1 k-point): 18 s on 16 vCPUs (Intel Xeon).", "HSE06+SOC single point with band energies (12 atoms, 8 k-points, bands at 1 k-point): 74 s on 16 vCPUs (AMD EPYC).", "Together these used 39 vCPU-minutes."]}}